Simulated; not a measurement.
{"formula": "Ba5Sr3Pt2", "space_group": "Ibam", "property": "electric field gradients and quadrupole couplings", "method": {"name": "r²SCAN", "program": "our DFT code", "known_error": "In our tests on 74 crystals, none a known magnet or with a U, 83 quadrupole couplings lay typically 10% from the measured ones, but small ones can be far off, and in four salts with nearly degenerate d orbitals Fe's Mössbauer splittings were mostly 1.6 to 3 times too large."}, "notes": ["The gradients are for atoms at rest. Vzz is the tensor's principal value of largest size. A coupling is the size of eQVzz/h, for the isotope's tabulated quadrupole moment Q (Stone, IAEA, INDC(NDS)-0833, 2021). A site's number counts its element's sites in the structure's order. The gradients are calculated with harder PAW data than usual, which can change the gradients at elements other than Pt by about a tenth.", "Spin–orbit coupling is left out, which can move the gradients at and beside Pt. In our tests it moved some heavy elements' by next to nothing, and Bi's in Bi₂Se₃ by over half.", "The gradient at Pt is what is left of large parts that cancel. In our repeats of gradients over 0.3 × 10²¹ V/m² that passed our other checks, our DFT code's and VASP's sizes differed by over a quarter at 3 of 36 sites of Pd and 12 of 55 of Pt.", "The remaining notes are on the crystal's structure and ground state.", "r²SCAN can give a metal moments that are too large, or that the real one lacks, and can choose the wrong order."], "caution": "Some of these results are doubtful; see the notes after them.", "values": {"sites": {"Ba1": {"Vzz_1e21_V_per_m2": -2.02, "asymmetry": 0.42, "isotope": "137Ba", "quadrupole_coupling_size_MHz": 11.5, "highest_NQR_line_MHz": 5.93}, "Ba2": {"Vzz_1e21_V_per_m2": 4.08, "asymmetry": 0.45, "isotope": "137Ba", "quadrupole_coupling_size_MHz": 23.3, "highest_NQR_line_MHz": 12.0}, "Ba3": {"Vzz_1e21_V_per_m2": -2.25, "asymmetry": 0.17, "isotope": "137Ba", "quadrupole_coupling_size_MHz": 12.9, "highest_NQR_line_MHz": 6.46}, "Sr1": {"Vzz_1e21_V_per_m2": 6.16, "asymmetry": 0.02, "isotope": "87Sr", "quadrupole_coupling_size_MHz": 45.5, "highest_NQR_line_MHz": 7.58}, "Sr2": {"Vzz_1e21_V_per_m2": -4.0, "asymmetry": 0.0, "isotope": "87Sr", "quadrupole_coupling_size_MHz": 29.5, "highest_NQR_line_MHz": 4.92}}}, "structure": {"cell": {"a": 12.652, "b": 17.889, "c": 8.979}, "sites": [["Ba", "4a", 0, 0, 0.25], ["Ba", "8g", 0, 0.2582, 0.25], ["Ba", "8j", 0.2373, 0.3772, 0], ["Sr", "4b", 0.5, 0, 0.25], ["Sr", "8j", 0.2384, 0.6217, 0], ["Pt", "8j", 0.0024, 0.6228, 0]], "relaxed_in": "r²SCAN", "starting_structure": "a calculated one from the Alexandria database"}, "ground_state": {"method": "r²SCAN", "program": "our DFT code", "energy_above_hull_meV_per_atom": 36, "magnetic_order": "ferromagnetic", "kind_of_order_is_decided_in_this_method": false}, "notes_on_the_results": {"notes": ["The run for the nuclei lost most of the crystal's weak moments, so its values aren't those of the magnetic state.", "At Ba1, Ba2, Ba3, Sr1 and Sr2, a coarser mesh of k-points may change the gradient by up to a quarter, or by 0.04 × 10²¹ V/m² where it is small.", "The remaining notes are on the crystal's structure and ground state.", "The magnetic order is undecided, since the lowest states are too close to rank with confidence."]}, "run_times": {"this_property": ["Our DFT code, r²SCAN single point with electric field gradients, 2 runs (20 atoms, spin-polarised, 800 eV cutoff): 15 min (192 k-points) and 29 min (96 k-points) on 16 vCPUs (Intel Xeon).", "Our DFT code, r²SCAN single point, 2 runs (20 atoms, 96 k-points, spin-polarised): 2.3 to 6.6 min each on 16 vCPUs.", "Together these used 14 vCPU-hours."]}}